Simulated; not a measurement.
{"formula": "Ni2HfAl", "space_group": "Fm-3m", "property": "relaxed structure and ground state", "method": {"name": "vdW-DF3-opt2", "program": "VASP 6.6.1", "in_general": "The crystal is relaxed with density functional theory in VASP, a plane-wave PAW code, using vdW-DF3-opt2, a nonlocal van der Waals functional, with spin. DFT starts from a learned potential's guess (PET-MAD or PET-OMat) where that lies near the starting structure, and from the starting structure too where the guess goes far. A few collinear magnetic orders are tried wherever a moment survives, and the relaxation keeps the starting symmetry unless such an order lowers it. All this is at 0 K, for perfectly ordered crystals, without zero-point energy, spin–orbit coupling or a Hubbard U. VASP gives the energies, forces and stresses, and our own optimiser moves the atoms and the cell, with the stress corrected for the finite cutoff."}, "values": {"volume_Å3_per_atom": 13.84, "density_g_per_cm3": 9.68, "formation_energy_eV_per_atom": -0.652, "band_gap_eV": 0.0, "magnetic_order": "none"}, "structure": {"cell": {"a": 6.05}, "sites": [["Ni", "8c", 0.25, 0.25, 0.25], ["Hf", "4a", 0, 0, 0], ["Al", "4b", 0.5, 0.5, 0.5]], "relaxed_in": "vdW-DF3-opt2", "starting_structure": "a calculated one from the Materials Project", "before_relaxation": {"space_group": "Fm-3m", "cell": {"a": 6.03}, "sites": [["Ni", "8c", 0.25, 0.25, 0.25], ["Hf", "4a", 0, 0, 0], ["Al", "4b", 0.5, 0.5, 0.5]]}}, "notes_on_the_results": {"notes": ["Relaxed Ni₂HfAl: space group Fm-3m, 4 atoms in the primitive cell, 13.84 Å³ per atom, 9.68 g/cm³", "Neighbours: Ni has 4 Al at 2.62 Å, 4 Hf at 2.62 Å and 6 Ni at 3.02 Å. Hf has 8 Ni at 2.62 Å and 6 Al at 3.02 Å. Al has 8 Ni at 2.62 Å and 6 Hf at 3.02 Å.", "Formation energy: −0.652 eV per atom, from ferromagnetic fcc Ni (space group Fm-3m), hcp Hf (space group P6_3/mmc) and fcc Al (space group Fm-3m).", "Magnetism: no moments. No lower state came from starting with parallel or opposed spins.", "Band gap (vdW-DF3-opt2): none, so it is a metal. The density of states at the Fermi level, averaged over about 0.1 eV, is 0.71 per eV per atom."]}, "run_times": {"this_calculation": ["VASP, vdW-DF3-opt2 single point, 11 runs (light settings): from 22 s (4 atoms, 432 k-points) to 2.4 min (8 atoms, 256 k-points, spin-polarised) on 16 vCPUs, summing to 11 min.", "The learned potential PET-OMat, finite-difference Hessian to precondition DFT's relaxation, 2 runs (4 atoms): 18 to 21 s each on 4 vCPUs (Intel Xeon).", "VASP, vdW-DF3-opt2 relaxation, 2 runs (4 atoms, 3 steps): 64 s (7×7×7 k-mesh) and 2.6 min (2,000 k-points) on 16 vCPUs (Intel Xeon).", "VASP, vdW-DF3-opt2 single point with band energies (4 atoms, 9×9×9 k-mesh, bands at 72 k-points): 2.2 min on 16 vCPUs (Intel Xeon).", "Together these used 4.5 vCPU-hours."]}}